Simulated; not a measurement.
{"title": "On Ni(111) with an adatom, one Ni atom takes 1 tfac", "sort": "ligands on a metal's adatom", "process": "A model of a step in thermal atomic layer etching. Materials and reagents are varied systematically, so this pair needn't be a known or workable etch.", "surface": "Ni(111) with an adatom. The reacting atom is the added Ni. It starts with 3 Ni as neighbours.", "notation": "Each energy is that of its equation's right side less the left, so it's negative where energy is released. What isn't in square brackets is a gas. tfac is trifluoroacetylacetonate.", "series": [{"series": "On metals with an adatom, a metal atom takes 1 tfac", "what_changes": "the surface", "here": "Ni(111) with an adatom"}, {"series": "On a face-centred cubic metal's (111) face with an adatom, a metal atom takes 1 tfac", "what_changes": "the metal", "here": "Ni"}, {"series": "On Ni(111) with an adatom, one Ni atom takes 1 of an anionic ligand", "what_changes": "the ligand", "here": "tfac"}, {"series": "On Ni(111) with an adatom, one Ni atom takes one tfac after another", "what_changes": "their number", "here": 1}], "method": {"slab": "The slab was cut from the crystal at r²SCAN+rVV10's lattice, with 3 atomic layers, of which the lowest is held at the bulk's places. One further atom sits where the crystal would go on. For this record DFT relaxed all but the 25 held atoms of the slab's 76 (Ni₇₆), in a periodic cell of 12.25 by 12.25 Å at 60° (1.30 nm²) that is 25 Å high.", "dft": "Plane-wave PAW DFT in our DFT code, with a cutoff of 570 eV (around which the plane waves fade out), a 3×3 mesh of k-points centred on Γ, Gaussian smearing of 0.1 eV and a dipole correction. Each gas is one molecule in a box, at the same cutoff. Structures were converged on r²SCAN+rVV10's own forces, to 0.03 eV/Å unless a doubt says otherwise, by our optimiser, in which a learned potential only chooses the next point. Each energy is then a single point with a search for lower electronic states, magnetic ones included. That search keeps the metal's magnetic order.", "search": "Each changed surface was searched with the potential PET-MAD-S 1.6, learned from r²SCAN without spin, with D3(BJ) added, in 144 relaxations from random starts, short hot dynamics and ligands placed anew. The lowest forms were then annealed and ranked again by a second learned potential, for further starts. Only forms in which every ligand is whole and bonded to the reacting atom, and no other metal atom has moved by over 1.6 Å, were counted. Each ligand also had to be no more than 0.3 Å further from the adatom than from the terrace. Molecules' shapes and spins were searched with the learned potential OrbMol-v2. DFT relaxed the lowest one or few of each, and its own lowest is given. A lower form may exist.", "crystal": "The bulk crystal is Ni in the space group Fm-3m, relaxed in r²SCAN+rVV10, with a 23×23×23 mesh of k-points."}, "known_errors": ["This sort of step hasn't been checked against measurements on surfaces.", "A search with twice the effort and another seed led DFT to a form of one of the changed surfaces over 0.1 eV lower in 11 of 46 repeated cases (by up to 1.33 eV). Those repeats were made without any deeper search. On halides, slabs with 1.5 to 2.1 times the atoms changed 12 cases' energies by 0.076 eV on average (2.1% of their mean size), and by at most 0.22. VASP, on the same structures and where it found the same total moments, changed 26 cases' energies by 0.035 eV on average (1.3% of their mean size), and by at most 0.18. A finer k-mesh changed 24 cases' energies by 0.007 eV on average (0.2% of their mean size), and by at most 0.08.", "Molecules and crystals passed our check of the changes between like cases, against measured or tabulated enthalpies, which include the vibrations that these energies lack. r²SCAN+rVV10's mean errors, with their shares of the enthalpies' mean size, were 0.17 eV (5%) for 19 sublimations of halides, 0.10 eV (9%) for 13 gaseous dimers and adducts, 0.31 eV (33%) for 9 gas reactions that each exchange two to four F for Cl (half of it from InF₃ alone) and 0.33 eV (35%) for 4 reactions that form gaseous acetylacetonates. In the first two groups its values mostly lie above the enthalpies. On r²SCAN+rVV10's structures the four shares were 4, 8, 50 and 52% in HSE06-D3(BJ); 11, 10, 39 and 46% in rev-vdW-DF2; 43, 42, 41 and 53% in RPBE; 4, 5, 35 and 24% in ωB97M-V.", "Energies are electronic ones, extrapolated to no smearing, with no zero-point, thermal or entropy terms and no spin–orbit coupling. They hold for this slab and coverage, and the slab's size wasn't varied for this case.", "These are differences between minima. No barrier was calculated, nor any decomposition of the ligands, and each gas is the one written molecule, though some would condense or form larger ones."], "values": [{"quantity": "energy to take up the last ligand from its acid", "definition": "[the starting surface] + Htfac → [the surface with 1 tfac on its Ni atom] + 0.5 H₂", "eV": {"r²SCAN+rVV10": -2.11, "rev-vdW-DF2": -1.36, "RPBE": 0.43}}, {"quantity": "energy for the atom to leave with its ligands", "definition": "[the surface with 1 tfac on its Ni atom] → [the surface without its Ni atom] + Ni(tfac)", "eV": {"r²SCAN+rVV10": 3.31, "rev-vdW-DF2": 2.7, "RPBE": 0.66}, "agreement": "The 2 methods with dispersion agree on the sign, and span 0.61 eV, or 18% of r²SCAN+rVV10's value. RPBE, without dispersion, has the same sign as r²SCAN+rVV10."}, {"quantity": "energy of the whole removal from this site", "definition": "[the starting surface] + Htfac → [the surface without its Ni atom] + Ni(tfac) + 0.5 H₂", "eV": {"r²SCAN+rVV10": 1.2, "rev-vdW-DF2": 1.34, "RPBE": 1.09}, "agreement": "The 2 methods with dispersion agree on the sign, and span 0.14 eV, or 12% of r²SCAN+rVV10's value. RPBE, without dispersion, has the same sign as r²SCAN+rVV10."}, {"quantity": "energy of the whole removal from the bulk crystal", "definition": "[one Ni atom's share of the bulk crystal] + Htfac → Ni(tfac) + 0.5 H₂", "eV": {"r²SCAN+rVV10": 2.5, "rev-vdW-DF2": 2.48, "RPBE": 2.09}, "agreement": "The 2 methods with dispersion agree on the sign, and span 0.02 eV, or 1% of r²SCAN+rVV10's value. RPBE, without dispersion, has the same sign as r²SCAN+rVV10."}], "states": {"about": "All of these are r²SCAN+rVV10's, unless a key names another method. An atom's number is its place in the cell, and a bonded neighbour is any atom within about 1.3 times the sum of the covalent radii. Atoms' moments are Hirshfeld's. Where a molecule has no bound empty level, its LUMO is a state of its box. A d band's centre is taken from 10 eV below the Fermi level to 5 eV above. The dipole is the whole cell's, and is positive where its positive end is on top. Numbers differ from state to state. Positions are those of the reacting atom, its ligands and their bonded neighbours, or of the atoms around a vacancy, with the vacuum along +z.", "each": [{"state": "the starting surface", "formula": "Ni₇₆", "bonded_neighbours_Å": {"Ni76": "Ni68 2.29, Ni63 2.29, Ni64 2.29"}, "bonds_that_tie_it_to_the_surface_Å": {"Ni76": [2.29, 2.29, 2.29]}, "bader_charges_e": {"Ni76": 0.11}, "moments_muB": {"cell": 57.76, "Ni76": 0.97}, "work_function_eV": 4.6, "d_band_centres_from_the_fermi_level_eV": {"Ni76": -1.44}, "cell's_moment_by_method_muB": {"r²SCAN+rVV10": 57.8, "rev-vdW-DF2": 52.6, "RPBE": 52.8}, "dipole_e_Å": 0.22, "positions_Å": "Ni63 7.34 4.24 9.96; Ni64 9.81 4.24 9.96; Ni68 8.58 6.38 9.96; Ni76 8.57 4.95 11.76"}, {"state": "the surface with 1 tfac on its Ni atom", "formula": "Ni₇₆C₅H₄O₂F₃", "other_starts_relaxed_by_dft_lie_higher_by_eV": [0.0, 0.0, 0.04, 0.12], "bonded_neighbours_Å": {"Ni76": "O86 1.91, O77 1.93, Ni64 2.25, Ni63 2.39, Ni59 2.74, Ni68 2.76"}, "bonds_that_tie_it_to_the_surface_Å": {"Ni76": [2.25, 2.39, 2.74, 2.76]}, "ligands'_bonds_to_metal_atoms_Å": ["tfac: O77–Ni68 2.03, O77–Ni76 1.93, C78–Ni69 1.95, C83–Ni65 2.19, O86–Ni76 1.91"], "rise_from_its_starting_place_Å": 0.05, "bader_charges_e": {"Ni76": 0.65, "O77": -1.1, "O86": -1.19, "sum over the ligands": -1.14}, "moments_muB": {"cell": 57.36, "Ni76": 1.13, "O77": 0.04, "O86": 0.04}, "work_function_eV": 4.64, "d_band_centres_from_the_fermi_level_eV": {"Ni76": -1.84}, "cell's_moment_by_method_muB": {"r²SCAN+rVV10": 57.4, "rev-vdW-DF2": 51.8, "RPBE": 52.0}, "dipole_e_Å": 0.2, "positions_Å": "Ni59 8.56 2.12 9.98; Ni63 7.30 4.23 9.95; Ni64 9.78 4.19 9.79; Ni65 12.21 4.29 10.12; Ni68 8.60 6.34 10.15; Ni69 11.04 6.41 10.04; Ni76 8.79 4.15 11.81; O77 9.31 5.99 12.02; C78 10.65 6.27 11.94; C79 10.93 7.47 12.82; F80 12.19 7.96 12.67; F81 10.79 7.17 14.12; F82 10.08 8.49 12.57; C83 11.67 5.19 12.04; C84 11.40 3.93 12.68; C85 12.54 3.18 13.31; O86 10.25 3.42 12.81; H87 12.65 5.59 12.31; H88 12.47 3.32 14.40; H89 13.51 3.54 12.97; H90 12.44 2.11 13.11"}, {"state": "Htfac", "formula": "C₅H₅O₂F₃", "bonded_neighbours_Å": {"H1": "O11 1.02"}, "bader_charges_e": {"H1": 0.65, "O11": -1.19}}, {"state": "H₂", "formula": "H₂", "bonded_neighbours_Å": {"H1": "H2 0.74"}, "bader_charges_e": {"H1": 0.0, "H2": 0.0}}, {"state": "the surface without its Ni atom", "formula": "Ni₇₅", "moments_muB": {"cell": 57.36}, "work_function_eV": 4.89, "dipole_e_Å": 0.0}, {"state": "Ni(tfac)", "formula": "NiC₅H₄O₂F₃", "bonded_neighbours_Å": {"Ni1": "O11 1.80, O2 1.81"}, "bader_charges_e": {"Ni1": 0.75, "O2": -1.16, "O11": -1.18}, "moments_muB": {"molecule": 1.0, "Ni1": 0.93}, "homo_lumo_gap_eV": {"r²SCAN+rVV10": 1.89}, "positions_Å": "Ni1 6.44 9.24 9.62; O2 6.92 10.64 8.58; C3 8.05 10.46 8.02; C4 8.44 11.65 7.15; F5 7.53 11.85 6.18; F6 8.51 12.78 7.88; F7 9.64 11.50 6.55; C8 8.91 9.37 8.11; C9 8.72 8.19 8.85; C10 9.76 7.11 8.82; O11 7.70 7.94 9.58; H12 9.83 9.44 7.54; H13 9.33 6.21 8.36; H14 10.05 6.85 9.83; H15 10.64 7.41 8.25"}]}, "run_times": ["r²SCAN+rVV10 relaxation in our DFT code, with the learned potential PET-MAD choosing the steps, 7 runs (75 to 90 atoms): 393 to 2,568 s each on 32 vCPUs (AMD EPYC, Intel Xeon).", "r²SCAN+rVV10 single point in our DFT code, with a search for lower electronic states, 7 runs (75 to 90 atoms): 410 to 1,336 s each on 32 vCPUs (AMD EPYC, Intel Xeon).", "rev-vdW-DF2 single point in our DFT code, with a search for lower electronic states, 3 runs (75 to 90 atoms): 137 to 230 s each on 32 vCPUs (AMD EPYC).", "RPBE single point in our DFT code, with a search for lower electronic states, 3 runs (75 to 90 atoms): 139 to 557 s each on 32 vCPUs (AMD EPYC, Intel Xeon).", "search for low forms with the learned potential PET-MAD and D3(BJ), 2 runs (75 to 90 atoms): 1,270 to 1,551 s each on 16 vCPUs (AMD EPYC, Intel Xeon).", "anneals by molecular dynamics, and relaxations with a learned potential, and not DFT, 2 runs (75 to 90 atoms): 129 to 143 s each on one shared H100.", "search for a molecule's low forms with the learned potential OrbMol-v2, 3 runs (2 to 15 atoms): 16 to 101 s each on 8 vCPUs (AMD EPYC, Intel Xeon).", "r²SCAN+rVV10 relaxation of a molecule in our DFT code, with the learned potential OrbMol-v2 choosing the steps, 3 runs (2 to 15 atoms): 10 to 222 s each on 16 vCPUs (AMD EPYC).", "r²SCAN+rVV10 single point of a molecule in our DFT code, with a search for lower electronic states, 2 runs (15 atoms): 43 to 156 s each on 16 vCPUs (AMD EPYC, Intel Xeon 6975P-C).", "rev-vdW-DF2 single point of a molecule in our DFT code, with a search for lower electronic states, 2 runs (15 atoms): 20 to 80 s each on 16 vCPUs (AMD EPYC, Intel Xeon 6975P-C).", "RPBE single point of a molecule in our DFT code, with a search for lower electronic states, 2 runs (15 atoms): 10 to 50 s each on 16 vCPUs (AMD EPYC, Intel Xeon).", "r²SCAN+rVV10 single point of a molecule in our DFT code, with a search for lower electronic states (2 atoms): 37 s on 8 vCPUs (AMD EPYC).", "rev-vdW-DF2 single point of a molecule in our DFT code, with a search for lower electronic states (2 atoms): 16 s on 8 vCPUs (AMD EPYC).", "RPBE single point of a molecule in our DFT code, with a search for lower electronic states (2 atoms): 8 s on 8 vCPUs (AMD EPYC).", "r²SCAN+rVV10 single point of the bulk crystal in our DFT code, with a search for lower electronic states (1 atoms): 4 s on 16 vCPUs (AMD EPYC).", "rev-vdW-DF2 single point of the bulk crystal in our DFT code, with a search for lower electronic states (1 atoms): 5 s on 16 vCPUs (AMD EPYC).", "RPBE single point of the bulk crystal in our DFT code, with a search for lower electronic states (1 atoms): 5 s on 16 vCPUs (AMD EPYC)."]}